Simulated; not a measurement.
{"formula": "K2CuPt2O6", "space_group": "C2/m", "property": "orbital make-up of the electronic states", "method": {"name": "r²SCAN+U (U = 3 eV on Cu), with Löwdin's projections of the states", "program": "our DFT code", "known_error": "In our tests on eleven compounds of Cr to Ni, VASP's U, which acts on other orbitals than our DFT code's, gave the d states 1 to 9 points more of the valence edge, in one made the lowest empty state another band's, and moved the d states' centre up by up to 0.4 eV and the anion's p down by up to 0.6 in the five where those were compared, while another choice of orbitals often changes a share by 10 to 60% of itself."}, "notes": ["Our DFT code projects the states on free atoms' orbitals, made orthogonal by Löwdin's method, and our own script averages over energy, so counts and shares are approximate.", "A shell's centre is the mean energy of the middle 80% of its filled states, over all its element's atoms, and its marks are the means around their 10% and 90% points. Its count includes its share of the bonds, so a formally empty shell has one too.", "What a shell has below the lowest energy that is counted, as in the 2s bands of N, O and F, is left out, so its count can be short.", "Energies are from the valence-band top, and states are counted down to −12 eV, or −17 for K 3p. A shell may have gaps between its marks, so its centre is a mean and needn't be a level. Weight in a distant band can pull a mark far out, and the centre too.", "The U lowers the filled states of the shell that it acts on and raises the empty ones, so these figures depend on its size.", "The shares of the highest filled and the lowest empty state are means over any states that are degenerate with them. Those within 0.3 eV can differ, since a flatter band nearby can outweigh that state.", "The rest of the states lies in shells that aren't named, such as most elements' outer s, or in no orbital, as between the atoms. Most metals' empty p shells aren't projected on, so their neighbours' counts and shares take in part of that weight.", "These states are calculated without spin–orbit coupling, which would split Pt 5d.", "The remaining notes are on the crystal's structure and ground state.", "In our tests on ten oxides and oxychlorides of divalent Cu, the gap in r²SCAN with a U missed measured ones by 0.4 eV on average, and was from 1.0 too narrow to 0.4 too wide.", "r²SCAN+U can choose the wrong magnetic order, or give one to a crystal that really has none.", "Where Cu is beyond divalent, the gap and the moments can be false: r²SCAN with a U gave both to LaCuO₃, whose films are paramagnetic metals (Wang et al., arXiv:2504.07369, 2025)."], "caution": "The crystal's structure or ground state is in some doubt; see the notes after the results.", "values": {"filled_shells": {"K 3p": {"electrons_per_atom": 5.9, "centre_eV": -13.08, "lower_mark_eV": -13.6, "upper_mark_eV": -12.7}, "Cu 3d": {"electrons_per_atom": 9.2, "centre_eV": -3.52, "lower_mark_eV": -5.8, "upper_mark_eV": -1.5}, "Pt 5d": {"electrons_per_atom": 7.7, "centre_eV": -3.56, "lower_mark_eV": -6.6, "upper_mark_eV": -0.5}, "O 2p": {"electrons_per_atom": 5.0, "centre_eV": -3.51, "lower_mark_eV": -6.4, "upper_mark_eV": -0.7}}, "shares_within_0.3_eV_of_the_valence_band_top_percent": {"O 2p": 58, "Pt 5d": 21, "Cu 3d": 18, "the rest": 3}, "shares_within_0.3_eV_of_the_conduction_band_bottom_percent": {"Cu 3d": 64, "O 2p": 26, "Pt 5d": 4, "the rest": 5}, "shares_of_the_highest_filled_state_percent": {"O 2p": 59, "Cu 3d": 22, "Pt 5d": 16, "the rest": 3}, "shares_of_the_lowest_empty_state_percent": {"Cu 3d": 60, "O 2p": 23, "Pt 5d": 8, "the rest": 9}, "other_spins_edge_below_the_valence_band_top_eV": 0.23, "other_spins_edge_above_the_conduction_band_bottom_eV": 0.41, "top_and_bottom_have_opposite_spins": false}, "structure": {"cell": {"a": 5.311, "b": 9.559, "c": 6.248, "beta": 105.86}, "sites": [["K", "4g", 0, 0.1596, 0], ["Cu", "2c", 0, 0, 0.5], ["Pt", "4h", 0, 0.3341, 0.5], ["O", "4i", 0.2776, 0, 0.3416], ["O", "8j", 0.2242, 0.177, 0.6695]], "relaxed_in": "r²SCAN+U (U = 3 eV on Cu)", "starting_structure": "a calculated one from the Alexandria database"}, "ground_state": {"method": "r²SCAN+U", "program": "our DFT code", "energy_above_hull_meV_per_atom": 0, "magnetic_order": "ferromagnetic", "kind_of_order_is_decided_in_this_method": false}, "notes_on_the_results": {"notes": ["The highest energy at which K 3p holds most of the states is −12.67 eV, and the next band begins 5.45 eV above that.", "The remaining notes are on the crystal's structure and ground state.", "The magnetic order is undecided, since the lowest states are too close to rank with confidence.", "The gap depends on the order: in r²SCAN+U and on the same k-points, another state, with opposed spins and no net moment, has a gap that is 0.12 eV wider.", "The electrons with a U may settle in several states, and this is the lowest that a search found in this cell."]}, "run_times": {"this_property": ["Our DFT code, r²SCAN+U single point with density of states (11 atoms, 144 k-points, 1,296-point k-mesh for the density of states, spin-polarised): 60 s on 16 vCPUs (Intel Xeon)."]}}